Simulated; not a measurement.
{"formula": "AlTi4Te8", "space_group": "F-43m", "property": "effective masses", "method": {"name": "r²SCAN+rVV10 without spin–orbit coupling or phonons, as the bare bands' conductivity masses, averaged over each edge's carriers at 300 K", "program": "The DFT code and BoltzTraP2 26.3.1", "known_error": "We have no test on magnets or on bands as narrow as its holes', whose masses depend strongly on the functional, and whose real carriers often hop as small polarons."}, "notes": ["The distance to the next band is the least at one k-point, among the states within 0.1 eV of the edge.", "The masses are averaged over magnetic domains.", "The moments are held in their order, which a real crystal may have lost at 300 K. Another order, even of nearly the same energy, can halve or double a heavy mass.", "The remaining notes are on the crystal's structure and ground state.", "r²SCAN+rVV10 can choose the wrong magnetic order, or give one to a crystal that really has none."], "caution": "Some of these results are doubtful; see the notes after them.", "structure": {"cell": {"a": 11.261}, "sites": [["Al", "4a", 0, 0, 0], ["Ti", "16e", 0.3917, 0.3917, 0.3917], ["Te", "16e", 0.1346, 0.1346, 0.1346], ["Te", "16e", 0.6304, 0.6304, 0.6304]], "relaxed_in": "r²SCAN+rVV10", "starting_structure": "a calculated one, made by putting other elements into a structure from the Materials Project or the Crystallography Open Database and relaxing it with the learned potential PET-OMat"}, "values": {"electron_mass_mₑ": 1.0, "electron_density_of_states_mass_mₑ": 0.85, "effective_density_of_conduction_states_at_300_K_per_cm3": 2e+19, "distance_to_the_next_conduction_band_of_its_spin_eV": 0.16, "hole_mass_mₑ": 10, "hole_density_of_states_mass_mₑ": 15, "effective_density_of_valence_states_at_300_K_per_cm3": 1.5e+21, "distance_to_the_next_valence_band_of_its_spin_eV": 0.0}, "ground_state": {"method": "r²SCAN+rVV10", "program": "dft", "energy_above_hull_meV_per_atom": 7, "magnetic_order": "antiferromagnetic"}, "notes_on_the_results": {"notes": ["Spin–orbit coupling, which is left out, takes much of r²SCAN+rVV10's gap, so the real masses may be far from these, and even several times lighter.", "Two bands of one spin meet at the valence top, to within 5 meV.", "HSE06 puts a band edge in another valley, so the masses may differ from these.", "The gap of these bands, 0.12 eV, is well under HSE06's, 0.56, but HSE06 can overstate the gaps of such compounds, so either may be the nearer.", "The real crystal may be a metal, without these band edges.", "The magnetic cell is twice as large as the crystal's primitive cell. That folds the bands, so the next band can be the same one, brought from another wavevector.", "The remaining notes are on the crystal's structure and ground state.", "In its magnetic order, a distortion strains the crystal by up to 0.2% and shifts atoms by up to 0.09 Å, which is averaged out in the structure that is given.", "Calculated moments can open a gap as narrow as this crystal's in one that is really a metal, as r²SCAN's do in TaSe₂, though a real gap may also be wider."]}, "run_times": {"this_property": ["r²SCAN+rVV10 single point with band energies, 7 runs (26 atoms, 256 k-points, spin-polarised): from 84 s (bands at 16 k-points) to 11 min (bands at 320 k-points) on 16 vCPUs, summing to 32 min.", "BoltzTraP2, band interpolation and Boltzmann transport (26 atoms, 22 bands, 192 irreducible k-points): 10 s on 4 vCPUs (AMD EPYC).", "Together these used 8.4 vCPU-hours."]}}